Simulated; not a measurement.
{"formula": "Pd3GaSb", "space_group": "P2_1/m", "property": "electric field gradients and quadrupole couplings", "method": {"name": "r²SCAN", "program": "our DFT code", "known_error": "In our tests on 74 crystals, 83 quadrupole couplings of various elements lay typically 10% from the measured ones, and within 25% four times in five, though small ones can be far off."}, "notes": ["The gradients are for atoms at rest. Vzz is the tensor's principal value of largest size. A coupling is the size of eQVzz/h, for the isotope's tabulated quadrupole moment Q (Stone, IAEA, INDC(NDS)-0833, 2021). A site's number counts its element's sites in the structure's order.", "Spin–orbit coupling is left out, which can move the gradients at and beside Sb. In our tests it moved some heavy elements' by next to nothing, and Bi's in Bi₂Se₃ by over half."], "caution": "Some of these results are doubtful; see the notes after them.", "structure": {"cell": {"a": 6.489, "b": 3.73, "c": 7.688, "beta": 109.88}, "sites": [["Pd", "2e", 0.0354, 0.25, 0.1349], ["Pd", "2e", 0.3065, 0.25, 0.5035], ["Pd", "2e", 0.318, 0.25, 0.89], ["Ga", "2e", 0.853, 0.25, 0.363], ["Sb", "2e", 0.672, 0.25, 0.7972]], "relaxed_in": "r²SCAN", "starting_structure": "a calculated one from the Alexandria database"}, "values": {"sites": {"Pd1": {"Vzz_1e21_V_per_m2": -3.93, "asymmetry": 0.17, "isotope": "105Pd", "quadrupole_coupling_size_MHz": 62.7, "highest_NQR_line_MHz": 18.7}, "Pd2": {"Vzz_1e21_V_per_m2": -5.87, "asymmetry": 0.88, "isotope": "105Pd", "quadrupole_coupling_size_MHz": 93.6, "highest_NQR_line_MHz": 25.3}, "Pd3": {"Vzz_1e21_V_per_m2": -3.26, "asymmetry": 0.66, "isotope": "105Pd", "quadrupole_coupling_size_MHz": 52.0, "highest_NQR_line_MHz": 14.6}, "Ga": {"Vzz_1e21_V_per_m2": 6.49, "asymmetry": 0.47, "isotope": "69Ga", "quadrupole_coupling_size_MHz": 26.8, "highest_NQR_line_MHz": 13.9}, "Sb": {"Vzz_1e21_V_per_m2": -10.1, "asymmetry": 0.9, "Vzz_axis": "at 47° to its shortest bond (to Pd)", "isotope": "121Sb", "quadrupole_coupling_size_MHz": 132, "highest_NQR_line_MHz": 35.5}}}, "ground_state": {"method": "r²SCAN", "program": "our DFT code", "energy_above_hull_meV_per_atom": 91, "magnetic_order": "none"}, "notes_on_the_results": {"notes": ["By Löwdin's projections, Sb's p orbital along the axis of Vzz holds 1.12 electrons, and the two across it 1.09 each on average. These counts move charge from anions to cations, so they compare only between sites with like neighbours, and to about 0.03 electron. In our tests an imbalance of under 0.2 electron followed the gradient poorly.", "The gradient at Pd1, Pd2 and Pd3 is what is left of large parts that cancel. In our repeats of gradients over 0.3 × 10²¹ V/m² that passed our other checks, our DFT code's and VASP's sizes differed by over a quarter at 3 of 36 sites of Pd and 12 of 55 of Pt.", "At Pd1, Pd2, Pd3 and Ga, a coarser mesh of k-points may change the gradient by up to a quarter, or by 0.04 × 10²¹ V/m² where it is small.", "Where the asymmetry is near 1, Vzz's sign and axis say little."]}, "run_times": {"this_property": ["Our DFT code, r²SCAN single point with electric field gradients, 2 runs (10 atoms): 26 s (1,120 k-points) and 65 s (2,178 k-points) on 16 vCPUs (Intel Xeon).", "Our DFT code, r²SCAN single point (10 atoms, 490 k-points): 24 s on 16 vCPUs (Intel Xeon).", "Together these used 31 vCPU-minutes."]}}